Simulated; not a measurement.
{"formula": "Sc4CoIn3", "space_group": "P4/mmm", "property": "electric field gradients and quadrupole couplings", "method": {"name": "r²SCAN", "program": "dft", "known_error": "In our tests on 74 crystals, none a known magnet or with a U, 83 quadrupole couplings lay typically 10% from the measured ones, but small ones can be far off, and in four salts with nearly degenerate d orbitals Fe's Mössbauer splittings were mostly 1.6 to 3 times too large."}, "notes": ["The gradients are for atoms at rest. Vzz is the tensor's principal value of largest size. A coupling is the size of eQVzz/h, for the isotope's tabulated quadrupole moment Q (Stone, IAEA, INDC(NDS)-0833, 2021). A site's number counts its element's sites in the structure's order.", "Spin–orbit coupling is left out, which can move the gradients at and beside In. In our tests it moved some heavy elements' by next to nothing, and Bi's in Bi₂Se₃ by over half.", "The gradients are those of the magnetic state, whose order, uneven filling of the orbitals or slight distortion can give a site a gradient or an asymmetry that the structure's symmetry forbids. Where it makes a site's atoms differ, the largest is given. An NQR line leaves out the hyperfine field of that order, which would split it.", "The remaining notes are on the crystal's structure and ground state.", "r²SCAN puts the magnetic metals Cr, Fe and Co too low in energy beside many of their compounds, so one that has been made can seem unstable, most of all where that element is among its competing phases.", "r²SCAN can give a metal moments that are too large, or that the real one lacks, and can choose the wrong order."], "caution": "Some of these results are doubtful; see the notes after them.", "structure": {"cell": {"a": 3.265, "c": 15.555}, "sites": [["Sc", "2g", 0, 0, 0.0964], ["Sc", "2g", 0, 0, 0.3647], ["Co", "1c", 0.5, 0.5, 0], ["In", "1d", 0.5, 0.5, 0.5], ["In", "2h", 0.5, 0.5, 0.231]], "relaxed_in": "r²SCAN", "starting_structure": "a calculated one from the Alexandria database"}, "values": {"sites": {"Sc1": {"Vzz_1e21_V_per_m2": 0.97, "asymmetry": 0.0, "isotope": "45Sc", "quadrupole_coupling_size_MHz": 5.16, "highest_NQR_line_MHz": 1.11}, "Sc2": {"Vzz_1e21_V_per_m2": 1.36, "asymmetry": 0.0, "isotope": "45Sc", "quadrupole_coupling_size_MHz": 7.22, "highest_NQR_line_MHz": 1.55}, "Co": {"Vzz_1e21_V_per_m2": 3.61, "asymmetry": 0.0, "isotope": "59Co", "quadrupole_coupling_size_MHz": 36.6, "highest_NQR_line_MHz": 7.85}, "In1": {"Vzz_1e21_V_per_m2": -11.0, "asymmetry": 0.0, "Vzz_axis": "along c", "isotope": "115In", "quadrupole_coupling_size_MHz": 206, "highest_NQR_line_MHz": 34.3}, "In2": {"Vzz_1e21_V_per_m2": -8.72, "asymmetry": 0.0, "Vzz_axis": "along c", "isotope": "115In", "quadrupole_coupling_size_MHz": 163, "highest_NQR_line_MHz": 27.1}}}, "ground_state": {"method": "r²SCAN", "program": "dft", "energy_above_hull_meV_per_atom": 1, "magnetic_order": "ferrimagnetic"}, "notes_on_the_results": {"notes": ["By Löwdin's projections, In1's p orbital along the axis of Vzz holds 0.99 electrons, and the two across it 0.78 each on average; In2's p orbital along the axis of Vzz holds 1.01 electrons, and the two across it 0.79 each on average. These counts move charge from anions to cations, so they compare only between sites with like neighbours, and to about 0.03 electron. In our tests such counts followed large changes of a gradient, but not always those of about 10%.", "At Sc1, Sc2 and Co, a coarser mesh of k-points may change the gradient by up to a quarter, or by 0.04 × 10²¹ V/m² where it is small."]}, "run_times": {"this_property": ["r²SCAN single point with electric field gradients, 2 runs (8 atoms, spin-polarised): 27 s (1,176 k-points) and 49 s (2,400 k-points) on 16 vCPUs (AMD EPYC).", "r²SCAN single point (8 atoms, 512 k-points, spin-polarised): 58 s on 4 vCPUs (AMD EPYC).", "Together these used 24 vCPU-minutes."]}}